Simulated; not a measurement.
{"material": "amorphous Zr₅₃Sr₄₇ oxynitride with 17% N", "family": "amorphous high-κ oxides", "design": {"base": "Zr", "second": "Sr", "second_percent": 47, "third": null, "third_percent": 0, "fourth": null, "fourth_percent": 0, "nitrogen": 17}, "nominal_atomic_percent": {"N": 9.95, "O": 48.56, "Sr": 19.5, "Zr": 21.99}, "method": "One cell of this glass, which learned potentials quenched from the melt and DFT then relaxed. One cell's values scatter about the glass's. Springs kept the hot anions from pairing. So fast a quench leaves more disorder than a real glass has, and the composition may really crystallise or unmix. VASP then calculated the cells in r²SCAN+rVV10 at one k-point, without spin. A learned potential proposes how the ions follow a strain or a field, and directions in which it slides are pinned. That can leave one cell's modulus a fifth too high. The moduli are Voigt's averages, an upper bound. Neighbours are counted within 1.32 times the cation's usual distance to its three nearest anions, and their means are over the cations. The mean bond length averages each kind of bond's median. The formation energy is from the elements' crystals and molecules, with no correction. The electrons' responses are plain r²SCAN's. The spectrum is of independent electrons on a finer mesh, with the empty bands raised by HSE06's shift. Tauc's line is fitted where α is 30,000 to 200,000 per cm, and no gap is given where it ends well below the cells' lowest transitions. The index is at 633 nm, from ε∞ in a finite field, with that spectrum's dispersion.", "check_against_measurements": {"summary": "Against measurements on dense films and bulk glasses of oxides and oxynitrides, this method's mean error, and its root-mean-square error in a change, were: density 1% low and 5% (45 cases); Young's modulus 18% low and 21% (29 cases); index 1% high and 3% (34 cases); dielectric constant κ 3% low and 37% (76 cases); Tauc gap 13% low and 23% (31 cases, and 1 with no value). Over amorphous materials of all sorts, they were 1% high and 2% for 50 bond lengths, and 1% high and 13% for 53 coordination numbers. No formation energy or thermal conductivity was compared.", "properties": {"density": {"bar": "met", "least_change_taken_as_resolved": "12%"}, "Young's modulus": {"bar": "missed, with an error in a change of 21% (23% among films), against a bar of 11% and 64% for predicting no change", "least_change_taken_as_resolved": "26%"}, "refractive index": {"bar": "missed, with an error in a change of 4.1% among films, against a bar of 3.5% and 19% for predicting no change", "least_change_taken_as_resolved": "7%"}, "dielectric constant κ": {"bar": "missed, with an error in a change of 37% (45% among films), against a bar of 15% and 90% for predicting no change", "least_change_taken_as_resolved": "57%"}, "Tauc gap": {"bar": "missed, with an error in a change of 23%, against a bar of 9% and 39% for predicting no change", "least_change_taken_as_resolved": "26%"}, "mean bond length": {"bar": "missed, with an error in a change of 2.7% among films, against a bar of 2% and 22% for predicting no change", "least_change_taken_as_resolved": "4%"}, "mean coordination number": {"bar": "missed, with an error in a change of 13% (15% among films), against a bar of 10% and 69% for predicting no change", "least_change_taken_as_resolved": "17%"}}}, "known_limit": "In the comparison with measurements, five of nine films with much La or Zr had a calculated κ of 1.6 to 1.8 times the measured one, though two of LaLuO₃ had a third too little. So a rise in κ that comes from adding either may not be real.", "atoms_in_the_cell": {"N": 10, "O": 48, "Sr": 19, "Zr": 22}, "density_g_per_cm3": 4.75, "youngs_modulus_gpa": 77.017, "mean_coordination": 5.732, "mean_bond_length_angstrom": 2.322, "formation_energy_ev_per_atom": -3.081, "static_dielectric_constant": 17.014, "refractive_index": 2.061, "tauc_gap_ev": 3.867, "bulk_modulus_gpa": 67.466, "shear_modulus_gpa": 29.402, "electronic_dielectric_constant": 4.048, "hse06_gap_between_levels_at_gamma_ev": 3.395, "failures": [], "structure_from_the_learned_potential": {"cubic_cell_side_angstrom": 11.732, "positions_angstrom": {"N": [[1.848, 4.786, 2.754], [1.046, 0.393, 8.999], [3.29, 0.394, 10.844], [7.904, 7.19, 0.933], [3.104, 7.047, 8.456], [0.351, 9.289, 10.083], [6.861, 9.165, 2.808], [4.949, 7.81, 1.134], [3.076, 9.398, 10.545], [5.166, 11.476, 8.428]], "O": [[10.57, 2.765, 9.554], [5.827, 2.745, 6.733], [10.642, 1.399, 6.937], [8.597, 8.459, 7.42], [10.45, 3.701, 4.104], [0.349, 10.842, 0.687], [4.325, 3.63, 4.244], [3.14, 4.204, 9.595], [5.368, 5.999, 10.112], [6.305, 4.965, 1.862], [9.482, 8.218, 10.276], [2.394, 6.585, 11.348], [10.653, 8.461, 0.908], [2.228, 0.816, 6.274], [9.852, 10.619, 8.889], [8.782, 5.451, 10.323], [0.38, 1.929, 2.0], [10.458, 6.601, 8.094], [10.977, 6.732, 4.747], [5.682, 0.519, 3.27], [1.715, 3.267, 11.6], [8.475, 10.28, 0.299], [7.924, 6.525, 3.878], [5.643, 2.494, 10.353], [2.266, 10.108, 2.546], [0.404, 8.735, 7.321], [2.543, 1.222, 3.092], [9.019, 4.314, 7.469], [4.008, 2.522, 1.018], [11.26, 5.321, 11.13], [10.458, 5.841, 2.009], [4.77, 9.974, 4.969], [2.889, 9.902, 7.464], [8.188, 2.757, 0.91], [2.497, 7.219, 4.959], [0.615, 4.834, 8.701], [11.701, 11.324, 4.074], [5.89, 11.031, 0.136], [1.205, 4.419, 5.347], [7.208, 3.736, 4.614], [5.893, 8.789, 10.311], [5.991, 5.958, 7.182], [3.683, 2.008, 8.503], [7.655, 11.463, 5.498], [3.652, 4.756, 6.561], [10.311, 0.41, 10.954], [7.79, 1.236, 8.617], [4.993, 6.284, 4.316]], "Sr": [[3.835, 8.486, 3.254], [8.617, 4.384, 2.739], [7.681, 10.666, 7.699], [10.641, 2.738, 0.233], [8.877, 6.293, 6.114], [4.206, 1.346, 5.037], [1.263, 8.368, 0.785], [4.478, 7.999, 6.379], [1.827, 3.212, 7.501], [1.398, 9.961, 5.489], [9.47, 8.151, 3.069], [4.107, 11.671, 1.591], [0.108, 1.908, 4.953], [0.777, 6.402, 6.735], [7.41, 7.154, 9.197], [6.868, 4.455, 11.353], [5.988, 2.758, 2.497], [8.443, 2.275, 6.259], [7.824, 0.81, 11.272]], "Zr": [[10.714, 0.846, 8.84], [10.382, 8.619, 8.423], [1.417, 5.05, 10.556], [11.583, 5.213, 3.624], [10.177, 4.715, 8.986], [0.937, 11.677, 2.477], [3.607, 2.419, 10.711], [2.892, 0.185, 8.024], [5.715, 4.524, 5.586], [4.271, 7.523, 11.018], [6.398, 6.734, 2.623], [1.966, 8.722, 8.816], [4.277, 5.465, 8.424], [10.282, 10.049, 11.214], [2.157, 2.966, 1.915], [1.483, 11.059, 10.708], [6.463, 10.666, 4.163], [5.846, 1.699, 8.464], [6.87, 9.077, 0.744], [9.715, 6.753, 0.098], [2.942, 5.223, 4.497], [4.788, 10.597, 10.257]]}}, "structure_relaxed_by_dft": {"cubic_cell_side_angstrom": 11.699, "positions_angstrom": {"N": [[1.799, 4.818, 2.724], [1.045, 0.352, 8.811], [3.176, 0.375, 10.889], [7.883, 7.211, 0.932], [3.0, 6.991, 8.458], [0.27, 9.272, 10.044], [6.893, 9.195, 2.774], [4.923, 7.878, 1.162], [3.032, 9.362, 10.487], [5.091, 11.414, 8.366]], "O": [[10.229, 2.652, 9.636], [5.727, 2.764, 6.68], [10.734, 1.66, 6.94], [8.51, 8.431, 7.434], [10.393, 3.685, 4.121], [0.468, 10.613, 0.854], [4.269, 3.668, 4.175], [3.097, 4.17, 9.541], [5.323, 5.986, 10.082], [6.273, 4.942, 1.805], [9.445, 8.221, 10.332], [2.401, 6.551, 11.344], [10.718, 8.335, 1.001], [2.229, 0.91, 6.157], [9.746, 10.692, 8.69], [8.721, 5.429, 10.349], [0.416, 1.892, 2.028], [10.382, 6.591, 8.17], [10.961, 6.786, 4.723], [5.686, 0.515, 3.248], [1.686, 3.253, 11.567], [8.521, 10.362, 0.317], [7.877, 6.505, 3.866], [5.607, 2.449, 10.292], [2.359, 10.064, 2.776], [0.323, 8.669, 7.322], [2.612, 1.236, 3.068], [8.901, 4.361, 7.483], [4.012, 2.538, 0.99], [11.206, 5.236, 11.102], [10.371, 5.763, 2.002], [5.126, 9.977, 5.153], [2.815, 9.803, 7.321], [8.173, 2.712, 0.887], [2.492, 7.293, 4.943], [0.524, 4.682, 8.681], [11.644, 11.218, 4.06], [5.906, 11.056, 0.085], [1.164, 4.472, 5.303], [7.144, 3.702, 4.588], [5.866, 8.79, 10.282], [5.944, 5.962, 7.157], [3.609, 1.948, 8.489], [7.883, 11.562, 5.404], [3.595, 4.787, 6.509], [10.881, 0.235, 10.877], [7.7, 1.219, 8.517], [4.971, 6.291, 4.281]], "Sr": [[4.067, 8.573, 3.386], [8.567, 4.325, 2.758], [7.569, 10.634, 7.557], [10.667, 2.74, 0.28], [8.828, 6.327, 6.126], [4.219, 1.37, 4.98], [1.414, 8.309, 0.96], [4.49, 8.031, 6.453], [1.789, 3.154, 7.405], [1.264, 9.612, 5.336], [9.45, 8.121, 3.098], [4.116, 11.61, 1.582], [0.104, 1.874, 4.88], [0.727, 6.34, 6.79], [7.382, 7.127, 9.202], [6.805, 4.379, 11.287], [5.962, 2.74, 2.458], [8.439, 2.32, 6.24], [7.837, 0.843, 11.108]], "Zr": [[10.687, 0.833, 8.74], [10.311, 8.648, 8.455], [1.411, 5.033, 10.51], [11.539, 5.197, 3.641], [10.09, 4.649, 9.002], [1.009, 11.606, 2.529], [3.55, 2.383, 10.663], [2.844, 0.127, 7.849], [5.663, 4.56, 5.531], [4.255, 7.527, 10.999], [6.403, 6.722, 2.527], [1.911, 8.712, 8.79], [4.228, 5.437, 8.391], [10.364, 9.885, 11.37], [2.185, 2.97, 1.92], [1.294, 11.144, 10.651], [6.64, 10.729, 4.131], [5.764, 1.695, 8.392], [6.891, 9.135, 0.723], [9.695, 6.672, 0.133], [2.92, 5.285, 4.446], [4.719, 10.596, 10.217]]}}, "run_times": ["melt and quench on the learned potential PET-MAD-S 1.6 (with VASP's single points, to correct its pressure), 6 runs (99 to 101 atoms): 7,307 to 9,770 s each on 4 vCPUs (AMD EPYC).", "r²SCAN+rVV10 relaxation in VASP, 6 runs (99 to 101 atoms): 874 to 2,184 s each on 16 vCPUs (AMD EPYC, Intel Xeon).", "r²SCAN response to a field in VASP, 4 runs (99 to 101 atoms): 1,219 to 2,799 s each on 16 vCPUs (AMD EPYC, Intel Xeon).", "r²SCAN+rVV10 force constants in VASP, 4 runs (99 to 101 atoms): 681 to 936 s each on 16 vCPUs (AMD EPYC, Intel Xeon).", "r²SCAN+rVV10 elastic constants in VASP, 6 runs (99 to 101 atoms): 922 to 2,105 s each on 16 vCPUs (AMD EPYC, Intel Xeon).", "HSE06 levels in VASP, 4 runs (99 to 101 atoms): 349 to 664 s each on 16 vCPUs (AMD EPYC, Intel Xeon).", "r²SCAN optical spectrum in VASP, 4 runs (99 to 101 atoms): 1,043 to 1,577 s each on 16 vCPUs (AMD EPYC, Intel Xeon)."]}